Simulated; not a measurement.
{"formula": "CsAgCl2", "space_group": "Cmcm", "property": "quasiparticle band gap", "method": {"name": "G₀W₀ from r²SCAN with the DFT code's correction for the incomplete basis, without phonons or spin–orbit coupling, but for the values that name the coupling", "program": "The DFT code, with the basis correction from", "known_error": "In our tests on 29 compounds of Ag, G₀W₀ from r²SCAN with the basis correction and the self-energy's diagonal alone missed 16 measured band gaps by 0.2 eV on average (by 7% in the median) and by 0.4 at worst, and was too wide in 4 and too narrow in 12. It lay from 0.27 eV below to 0.70 eV above the 13 measured optical gaps, which excitons can lower, and differed from them by 9% in the median. Spin–orbit coupling was included in those tests."}, "notes": ["For the gap with spin–orbit coupling, each band edge is moved as the coupling moves it in r²SCAN.", "Excitons absorb light below this gap: in our calculations on halides by 0.1 eV in a network with a narrow gap, as in PbI₂, and by 0.5 to 2.3 eV where the gap is wide or the complexes are separate, as in NaCl, LiF and Cs₂TiBr₆.", "Coordinates of k are in the reciprocal axes of the conventional cell."], "structure": {"cell": {"a": 4.348, "b": 19.109, "c": 5.576}, "sites": [["Cs", "4c", 0, 0.0838, 0.25], ["Ag", "4c", 0, 0.3007, 0.25], ["Cl", "4c", 0, 0.4325, 0.25], ["Cl", "4c", 0, 0.724, 0.25]], "relaxed_in": "r²SCAN+rVV10", "starting_structure": "a measured one from the Crystallography Open Database"}, "values": {"band_gap_eV": 4.92, "gap_type": "indirect", "valence_top_at": "zone-boundary point k = (0.5, 0.5, 0.5)", "conduction_bottom_at": "Γ", "least_direct_gap_eV": 5.37, "least_direct_gap_at": "Γ", "numerical_error_eV": 0.26, "quasiparticle_weight_at_valence_top": 0.79, "quasiparticle_weight_at_conduction_bottom": 0.84, "gap_between_the_same_states_in_r²SCAN_eV": 2.88, "gap_between_the_same_states_with_bare_exchange_eV": 11.4, "band_gap_with_spin_orbit_eV": 4.9, "least_direct_gap_with_spin_orbit_eV": 5.31}, "measured": ["Measured: band gap 4.17 eV (powder, UV-vis absorption).", "Measured: optical gap 4.38 eV (powder, indirect, microcrystals grown with NaCl additive (Na/Ag = 0.5), Tauc plot)."], "ground_state": {"method": "r²SCAN+rVV10", "program": "dft", "energy_above_hull_meV_per_atom": 0, "band_gap_eV": 2.81, "magnetic_order": "none"}, "notes_on_the_results": {"notes": ["G₀W₀ starts from r²SCAN without rVV10, whose gap on this structure is 2.87 eV.", "On 36 k-points, with the screening and the empty bands cut off at 100 eV, G₀W₀'s gap is an unconverged 4.27 eV between the final edge states. Extrapolating the mesh, from 15 and 36 points, changes that by −0.01 eV. The DFT code's own correction for the incomplete basis, taken from two further runs on that finer mesh, one without it and one with it and with the program's own choice of bands and screening cutoff, changes it by +0.65 eV. The numerical error is about ±0.26 eV, mostly from the basis. The basis's share of that error isn't measured for this crystal, but is taken as 40% of the correction, and at least 0.25 eV.", "The compact d levels of Ag converge very slowly with the basis in GW, so where they form a band edge, the gap rests on the DFT code's correction for that basis, and may be off by a few tenths of an eV.", "As is usual, this G₀W₀ takes only the self-energy's diagonal, and linearises the quasiparticle equation. The weights Z are from the runs without the basis correction.", "The DFT code gives the quasiparticle levels and their correction for the basis, and our own scripts extrapolate them in k-points and interpolate them onto a denser mesh of k-points."]}, "run_times": {"this_property": ["G₀W₀@r²SCAN quasiparticle energies with their ground state (8 atoms, 15 k-points, 568 bands, 100 eV screening cutoff): 18 s on 4 vCPUs (AMD EPYC).", "G₀W₀@r²SCAN quasiparticle energies with their ground state (8 atoms, 36 k-points, 568 bands, 100 eV screening cutoff): 11 s on 16 vCPUs (AMD EPYC).", "r²SCAN+rVV10 single point with band energies, 2 runs (8 atoms, 40 k-points): 5 s (bands at 11 k-points) and 5 s (bands at 2 k-points) on 4 vCPUs (AMD EPYC).", "G₀W₀@r²SCAN quasiparticle energies without the basis correction, with their ground state (8 atoms, 36 k-points, 568 bands, 100 eV screening cutoff): 2.3 min on 4 vCPUs (Intel Xeon).", "G₀W₀@r²SCAN quasiparticle energies with the basis correction, with their ground state (8 atoms, 36 k-points, 333 bands, 100 eV screening cutoff): 93 s on 4 vCPUs (Intel Xeon).", "r²SCAN single point, 2 runs (8 atoms): 7 s (40 k-points) and 11 s (160 k-points) on 4 vCPUs (AMD EPYC).", "r²SCAN single point with band energies, 4 runs (8 atoms, 40 k-points): from 6 s (bands at 10 k-points) to 14 s (bands at 76 k-points) on 4 vCPUs (AMD EPYC), summing to 37 s.", "r²SCAN+SOC single point with band energies (8 atoms, 40 k-points, with a search for the band edges over many further k-points): 8 s on 16 vCPUs (AMD EPYC).", "r²SCAN single point with band energies (8 atoms, 40 k-points, bands at 2 k-points): 5 s on 4 vCPUs (AMD EPYC).", "Together these used 26 vCPU-minutes."]}}